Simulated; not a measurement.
{"formula": "YSb3S6", "space_group": "P2_1/m", "property": "Mössbauer parameters", "of": {"nucleus": "121Sb"}, "method": {"name": "r²SCAN+rVV10", "program": "dft", "known_error": "In our tests its isomer shifts missed 16 measured ones by 0.5 mm/s on average, and its quadrupole couplings missed 83 measured ones of various elements, three of them Sb's, by 10% in the median."}, "notes": ["The parameters are for atoms at rest. Velocities are for the γ ray of 37.13 keV. The coupling is eQVzz, for the ground level's tabulated quadrupole moment Q of −543 mb (Stone, IAEA, INDC(NDS)-0833, 2021). A site's number counts its element's sites in the structure's order.", "The isomer shift is against InSb, from the density at the nucleus by a straight line that is fitted to the measured shifts of 16 sites. In our tests that line put InSb itself at +0.47 mm/s, and not at zero. How well it ranks similar crystals hasn't been tested.", "Spin–orbit coupling is left out, which can move the gradients at and beside Sb. In our tests it moved some heavy elements' by next to nothing, and Bi's in Bi₂Se₃ by over half.", "The remaining notes are on the crystal's structure and ground state.", "Without spin–orbit coupling, a narrow gap in r²SCAN+rVV10 of a compound of Sb, Te, Hg or Tl can be too wide as well as too narrow."], "values": {"sites": {"Sb1": {"isomer_shift_mm_per_s": -5.67, "quadrupole_coupling_mm_per_s": 8.61, "Vzz_1e21_V_per_m2": -19.6, "asymmetry": 0.4, "Vzz_axis": "at 60° to its shortest bond (to S)"}, "Sb2": {"isomer_shift_mm_per_s": -5.02, "quadrupole_coupling_mm_per_s": 11.24, "Vzz_1e21_V_per_m2": -25.6, "asymmetry": 0.21, "Vzz_axis": "at 35° to its shortest bond (to S)"}, "Sb3": {"isomer_shift_mm_per_s": -6.52, "quadrupole_coupling_mm_per_s": 10.79, "Vzz_1e21_V_per_m2": -24.6, "asymmetry": 0.11, "Vzz_axis": "towards a neighbouring S"}}, "mean_isomer_shift_mm_per_s": -5.74}, "structure": {"cell": {"a": 11.206, "b": 3.812, "c": 11.558, "beta": 98.69}, "sites": [["Y", "2e", 0.1843, 0.25, 0.0234], ["Sb", "2e", 0.3364, 0.25, 0.4092], ["Sb", "2e", 0.5785, 0.25, 0.1653], ["Sb", "2e", 0.9799, 0.25, 0.7054], ["S", "2e", 0.1178, 0.25, 0.4405], ["S", "2e", 0.2724, 0.25, 0.7925], ["S", "2e", 0.6259, 0.25, 0.4471], ["S", "2e", 0.6236, 0.25, 0.9643], ["S", "2e", 0.793, 0.25, 0.7915], ["S", "2e", 0.9573, 0.25, 0.1101]], "relaxed_in": "r²SCAN+rVV10", "starting_structure": "a calculated one from the Alexandria database"}, "ground_state": {"method": "r²SCAN+rVV10", "program": "dft", "energy_above_hull_meV_per_atom": 4, "magnetic_order": "none"}, "notes_on_the_results": {"notes": ["By Löwdin's projections, Sb1's valence shell holds 1.86 s and 2.38 p electrons, of which the p orbital along the axis of Vzz holds 0.91 electrons, and the two across it 0.73 each on average; Sb2's valence shell holds 1.82 s and 2.43 p electrons, of which the p orbital along the axis of Vzz holds 0.96 electrons, and the two across it 0.73 each on average; Sb3's valence shell holds 1.87 s and 2.33 p electrons, of which the p orbital along the axis of Vzz holds 0.88 electrons, and the two across it 0.73 each on average. These counts move charge from anions to cations, so they compare only between sites with like neighbours, and to about 0.03 electron. In our tests such counts followed large changes of a gradient, but not always those of about 10%. In a few test crystals an s electron was worth about −19 mm/s of shift, and a p electron +1."]}, "run_times": {"this_property": ["r²SCAN+rVV10 single point with electric field gradients (20 atoms, 90 k-points): 14 s on 16 vCPUs (AMD EPYC).", "r²SCAN+rVV10 single point (20 atoms, 90 k-points): 19 s on 16 vCPUs (AMD EPYC).", "Together these used 8.8 vCPU-minutes."]}}